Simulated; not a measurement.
{"material": "amorphous SiO₂/largely crystalline HfO₂ with an oxide layer of 50% Ba and 50% Ga", "family": "dipole layers between amorphous silica and largely crystalline hafnia", "design": {"dopant": "Ga", "codopant": "Ba", "share": 50}, "added_cations_1e14_per_cm2": {"Ba": 3.63, "Ga": 3.63}, "method": "Learned potentials made this structure. NEP89 quenched the two films, and PET-MAD relaxed them, and then, with every mass set to 25 u, melted the middle of the stack at 5000 K, held it at 3200 K for 4.5 ps, cooled it to 1400 K in 9 ps and then to 100 K, and relaxed it. r²SCAN at 500 eV (PAW, Γ point, dipole correction) then relaxed it for up to 12 steps, towards 0.12 eV/Å. Atoms tagged 0 stayed where the potentials put them, and those tagged 2 moved as one body. The undoped stacks' and crystalline oxides' values were calculated beforehand in the DFT code, with the same PAW files. A threshold shift is the vacuum step of a blank, which is the same stack with a layer of HfO₂, less this stack's.", "check_against_measurements": "This method missed its check: for six elements, differences between mean shifts were 0.32 V off, where 0.25 was allowed and predicting no change gives 0.44. That supports a large change's direction, and not its size. The other quantities are unchecked. No measured shift was compared for Ba. No measured shift was compared for Ga.", "limits": "There is no silicon channel, gate metal or fixed charge, and the layer was put at the interface by hand. The potentials have no explicit long-range electrostatics. PET-MAD's energies favour large dipoles more than r²SCAN's do, so it probably exaggerates differences between layers. The slab's free faces can set its gap. The melt's height is fixed by an assumed volume for each oxide, which the added thickness mostly repeats.", "note": "This is one small glass. Its step scatters from glass to glass by 0.6 to 1.2 V, depending on the layer, so only the mean of many is a prediction. A state's shares are as the DFT code divides it among the atoms, and another division would give other shares.", "zero_of_the_shifts": "The blank only adds HfO₂ to HfO₂, which should shift nothing, yet its vacuum step lies 0.26 ± 0.05 V from that of the stack with no layer, for an unknown cause. So the zero of these shifts is unsure by about that much, and those from the blank were mostly more negative than the measured ones.", "threshold_shift_of_all_cells_V": {"mean": -0.695, "standard_error": 0.082, "cells": 128, "mean_from_the_stack_with_no_layer": -0.43}, "r2SCAN": {"vacuum_step_hafnia_less_silica_eV": -0.952, "slab_gap_eV": 3.837, "highest_filled_state_shares": {"Si": 0.01, "O": 0.93, "Hf": 0.0, "Ga": 0.03, "Ba": 0.03}, "lowest_empty_state_shares": {"Si": 0.04, "O": 0.57, "Hf": 0.16, "Ga": 0.06, "Ba": 0.17}, "threshold_shift_V": -1.13, "largest_force_left_eV_per_angstrom": 0.171, "dopants": {"Ba": {"effective_coordination_number": 5.25, "oxygen_bond_angstrom": 2.714, "share_of_its_oxygens_on_Si": 0.63, "share_of_its_oxygens_on_Hf": 0.53}, "Ga": {"effective_coordination_number": 3.85, "oxygen_bond_angstrom": 1.85, "share_of_its_oxygens_on_Si": 0.64, "share_of_its_oxygens_on_Hf": 0.29}}, "Si_O_Si_bridges": 41, "oxygens_on_one_Si": 14, "O_O_bonds": 0}, "structure_from_the_learned_potentials": {"cell_angstrom": [10.5, 10.5, 29.0], "elements": "Si Si Si O O Si O Si O O O O O Si O Si O Si O O O Si O O Si O O O O O Si Si Si O Si Si O Si O O O O Si O Si O O O O O Si Si O O O Si Si O O O Si O O Si O O O O O O O O Hf O O O Hf O O O O O O O O O O O Hf Hf O O O O Hf O Hf Hf Hf Hf Hf O O O O Hf O Hf O Hf Hf O O O O Hf O O Hf O Hf Hf Hf O O Hf Hf O Hf Hf O O O O Hf O O O O O O O O O O Ga Ba O O O O Ba Ba Ga Ga Ba O O O O O Ga", "tags": "100000100111101010100010000011111100110000011010001111111110111101101000122212212212222111111221112121211212122211211122211221112212212111221221111111111111111111", "positions_angstrom": [[4.124, 6.07, 12.078], [4.351, 6.326, 8.748], [2.448, 8.462, 7.9], [2.838, 4.144, 6.06], [7.627, 9.33, 5.202], [5.653, 1.527, 7.649], [5.235, 0.65, 8.992], [7.677, 0.293, 5.896], [6.146, 0.677, 6.33], [0.04, 9.415, 14.52], [8.606, 5.0, 12.023], [6.779, 4.125, 10.416], [3.558, 7.546, 12.618], [7.079, 5.138, 6.002], [9.176, 10.07, 11.903], [1.261, 4.443, 6.309], [4.181, 6.246, 10.419], [0.442, 7.311, 6.25], [3.213, 1.192, 10.355], [1.574, 8.473, 6.516], [0.241, 3.421, 5.508], [9.214, 2.897, 5.824], [9.394, 4.142, 9.676], [8.537, 1.519, 5.165], [8.112, 7.9, 5.832], [5.745, 7.101, 8.59], [7.882, 7.853, 7.453], [10.353, 6.924, 7.701], [1.515, 3.934, 10.281], [9.642, 5.224, 14.458], [0.086, 7.613, 9.192], [9.771, 10.338, 10.44], [8.145, 4.889, 10.46], [0.313, 6.229, 10.014], [7.291, 6.694, 8.442], [4.309, 4.074, 6.738], [3.856, 9.202, 10.665], [9.794, 5.632, 12.901], [3.362, 9.729, 8.248], [4.557, 2.524, 7.05], [8.149, 4.062, 5.44], [8.451, 0.153, 7.314], [8.473, 1.536, 8.182], [9.667, 8.882, 9.65], [3.894, 10.423, 9.581], [7.405, 5.312, 7.594], [1.511, 8.364, 9.175], [3.285, 7.091, 7.814], [7.002, 2.208, 8.252], [9.685, 7.836, 5.398], [2.803, 8.833, 11.917], [2.049, 1.014, 11.516], [8.046, 6.435, 9.836], [9.314, 0.558, 16.305], [8.214, 2.715, 14.947], [7.586, 3.511, 16.238], [1.813, 3.995, 11.858], [8.935, 1.018, 9.661], [1.847, 2.419, 12.296], [4.376, 4.826, 8.172], [9.24, 9.634, 15.521], [5.243, 5.685, 13.232], [0.704, 4.931, 12.546], [0.393, 4.696, 9.404], [0.984, 4.418, 7.929], [3.194, 4.721, 12.24], [5.268, 2.613, 13.835], [9.368, 2.627, 7.422], [2.387, 3.069, 17.951], [7.318, 6.586, 5.267], [1.026, 5.926, 5.672], [5.529, 4.662, 5.812], [1.305, 9.92, 19.745], [3.785, 6.408, 22.012], [6.272, 1.162, 23.771], [3.785, 9.908, 22.014], [6.394, 2.838, 19.637], [6.314, 6.409, 21.814], [1.067, 6.404, 21.835], [7.67, 1.236, 19.77], [6.271, 4.66, 23.769], [3.472, 1.155, 23.832], [5.14, 1.117, 20.116], [8.712, 8.156, 23.835], [1.026, 4.655, 23.792], [6.272, 8.165, 23.764], [9.041, 2.902, 22.02], [10.12, 2.912, 18.344], [6.539, 9.932, 19.678], [3.868, 8.178, 18.595], [5.155, 8.172, 20.153], [2.471, 4.696, 19.804], [5.148, 6.477, 18.146], [6.314, 9.916, 21.81], [2.324, 6.406, 23.415], [3.627, 1.335, 16.327], [1.362, 6.434, 19.731], [9.228, 4.83, 18.566], [10.159, 1.153, 22.315], [9.152, 1.019, 18.304], [7.565, 9.907, 23.399], [2.482, 8.132, 20.064], [1.068, 9.907, 21.834], [10.425, 1.147, 20.158], [2.648, 6.578, 17.98], [2.323, 2.904, 23.414], [0.006, 6.411, 18.195], [10.156, 4.653, 22.317], [7.635, 8.158, 20.002], [7.564, 6.406, 23.402], [2.323, 9.906, 23.415], [9.041, 9.904, 22.018], [10.431, 8.1, 20.18], [2.402, 1.214, 19.792], [6.316, 2.905, 21.812], [1.194, 2.906, 19.667], [2.648, 9.767, 18.147], [7.868, 9.827, 18.147], [7.564, 2.903, 23.401], [3.472, 8.156, 23.831], [4.903, 4.658, 22.296], [3.869, 4.717, 18.313], [6.521, 6.399, 19.659], [1.069, 2.9, 21.833], [3.787, 2.907, 22.016], [9.109, 8.194, 18.54], [3.8, 1.07, 18.322], [3.654, 4.418, 15.924], [4.902, 8.16, 22.293], [4.904, 1.158, 22.295], [7.945, 6.473, 18.165], [1.028, 8.157, 23.792], [8.71, 4.653, 23.833], [10.474, 4.707, 20.198], [10.157, 8.156, 22.317], [4.922, 2.917, 18.261], [7.632, 4.507, 19.727], [10.41, 9.874, 18.356], [1.028, 1.157, 23.792], [8.714, 1.152, 23.834], [1.088, 3.136, 15.183], [9.042, 6.405, 22.023], [3.471, 4.657, 23.83], [5.136, 4.706, 20.083], [5.152, 9.908, 18.12], [9.889, 3.504, 15.148], [1.048, 6.933, 15.765], [6.381, 4.489, 15.824], [2.659, 10.38, 12.548], [7.406, 2.506, 17.523], [1.266, 8.385, 11.855], [6.142, 2.17, 11.553], [6.131, 0.746, 15.521], [4.972, 4.23, 14.548], [2.614, 2.844, 16.074], [7.432, 6.857, 15.078], [8.897, 4.436, 16.612], [7.796, 9.427, 14.803], [0.771, 0.48, 10.667], [9.388, 8.238, 16.453], [9.562, 7.21, 13.002], [10.257, 8.889, 12.802]]}, "structure_after_r2SCAN": {"cell_angstrom": [10.5, 10.5, 29.0], "elements": "Si Si Si O O Si O Si O O O O O Si O Si O Si O O O Si O O Si O O O O O Si Si Si O Si Si O Si O O O O Si O Si O O O O O Si Si O O O Si Si O O O Si O O Si O O O O O O O O Hf O O O Hf O O O O O O O O O O O Hf Hf O O O O Hf O Hf Hf Hf Hf Hf O O O O Hf O Hf O Hf Hf O O O O Hf O O Hf O Hf Hf Hf O O Hf Hf O Hf Hf O O O O Hf O O O O O O O O O O Ga Ba O O O O Ba Ba Ga Ga Ba O O O O O Ga", "tags": "100000100111101010100010000011111100110000011010001111111110111101101000122212212212222111111221112121211212122211211122211221112212212111221221111111111111111111", "positions_angstrom": [[3.997, 6.063, 12.026], [4.351, 6.326, 8.748], [2.448, 8.462, 7.9], [2.838, 4.144, 6.06], [7.627, 9.33, 5.202], [5.653, 1.527, 7.649], [5.241, 0.629, 8.97], [7.677, 0.293, 5.896], [6.146, 0.677, 6.33], [-0.36, 9.362, 14.456], [8.413, 4.919, 12.028], [6.709, 4.061, 10.354], [3.541, 7.563, 12.589], [7.079, 5.138, 6.002], [9.087, 10.063, 11.839], [1.261, 4.443, 6.309], [4.112, 6.233, 10.392], [0.442, 7.311, 6.25], [3.155, 1.173, 10.31], [1.574, 8.473, 6.516], [0.241, 3.421, 5.508], [9.214, 2.897, 5.824], [9.349, 4.145, 9.679], [8.537, 1.519, 5.165], [8.112, 7.9, 5.832], [5.745, 7.101, 8.59], [7.882, 7.853, 7.453], [10.353, 6.924, 7.701], [1.449, 3.856, 10.254], [9.477, 5.204, 14.437], [0.098, 7.594, 9.193], [9.762, 10.332, 10.412], [8.048, 4.853, 10.416], [0.313, 6.206, 10.011], [7.291, 6.694, 8.442], [4.309, 4.074, 6.738], [3.838, 9.205, 10.653], [9.651, 5.538, 12.861], [3.362, 9.729, 8.248], [4.557, 2.524, 7.05], [8.149, 4.062, 5.44], [8.451, 0.153, 7.314], [8.473, 1.536, 8.182], [9.676, 8.869, 9.633], [3.902, 10.438, 9.575], [7.405, 5.312, 7.594], [1.522, 8.343, 9.185], [3.285, 7.091, 7.814], [7.002, 2.208, 8.252], [9.685, 7.836, 5.398], [2.772, 8.836, 11.887], [2.054, 0.991, 11.509], [8.015, 6.421, 9.848], [8.651, 0.473, 16.047], [7.744, 2.743, 14.563], [7.04, 3.365, 15.928], [1.694, 3.925, 11.834], [8.968, 1.038, 9.645], [1.857, 2.382, 12.303], [4.376, 4.826, 8.172], [8.704, 9.553, 15.265], [5.089, 5.567, 13.141], [0.459, 4.685, 12.503], [0.355, 4.673, 9.393], [0.984, 4.418, 7.929], [2.948, 4.83, 12.249], [4.932, 2.474, 13.718], [9.368, 2.627, 7.422], [1.754, 3.068, 17.683], [7.318, 6.586, 5.267], [1.026, 5.926, 5.672], [5.529, 4.662, 5.812], [0.676, 9.827, 19.5], [3.166, 6.309, 21.773], [5.653, 1.063, 23.532], [3.166, 9.809, 21.774], [5.766, 2.734, 19.425], [5.696, 6.31, 21.575], [0.448, 6.305, 21.596], [7.046, 1.151, 19.506], [5.652, 4.56, 23.529], [2.854, 1.055, 23.593], [4.522, 0.996, 19.88], [8.093, 8.057, 23.595], [0.408, 4.556, 23.552], [5.653, 8.066, 23.525], [8.423, 2.802, 21.781], [9.494, 2.816, 18.108], [5.93, 9.826, 19.446], [3.255, 8.063, 18.397], [4.551, 8.078, 19.924], [1.852, 4.589, 19.625], [4.531, 6.373, 17.932], [5.695, 9.816, 21.571], [1.705, 6.306, 23.176], [3.076, 1.217, 16.124], [0.741, 6.334, 19.511], [8.616, 4.746, 18.318], [9.54, 1.054, 22.075], [8.526, 0.928, 18.039], [6.946, 9.807, 23.16], [1.868, 8.034, 19.848], [0.45, 9.807, 21.595], [9.81, 1.043, 19.916], [2.045, 6.456, 17.79], [1.705, 2.805, 23.175], [-0.603, 6.326, 17.957], [9.538, 4.554, 22.078], [7.025, 8.055, 19.765], [6.946, 6.307, 23.162], [1.705, 9.806, 23.176], [8.422, 9.805, 21.779], [9.817, 8.012, 19.936], [1.779, 1.129, 19.501], [5.698, 2.805, 21.573], [0.573, 2.811, 19.417], [2.03, 9.638, 17.905], [7.244, 9.725, 17.909], [6.946, 2.803, 23.162], [2.853, 8.056, 23.592], [4.284, 4.559, 22.056], [3.243, 4.604, 18.131], [5.91, 6.297, 19.416], [0.45, 2.8, 21.593], [3.168, 2.808, 21.777], [8.492, 8.101, 18.3], [3.212, 0.93, 18.083], [3.074, 4.279, 15.596], [4.283, 8.06, 22.054], [4.285, 1.059, 22.055], [7.338, 6.377, 17.924], [0.409, 8.058, 23.553], [8.092, 4.553, 23.593], [9.842, 4.616, 19.954], [9.539, 8.057, 22.078], [4.311, 2.81, 18.047], [7.003, 4.386, 19.442], [9.797, 9.782, 18.098], [0.409, 1.058, 23.552], [8.095, 1.053, 23.594], [0.484, 2.608, 14.98], [8.423, 6.306, 21.783], [2.852, 4.558, 23.59], [4.516, 4.609, 19.86], [4.545, 9.783, 17.878], [9.456, 3.42, 15.017], [0.579, 7.073, 15.654], [5.858, 4.406, 15.642], [2.65, 10.36, 12.55], [6.817, 2.302, 17.145], [1.228, 8.385, 11.87], [6.762, 2.244, 12.019], [5.548, 0.476, 15.348], [4.497, 4.09, 14.371], [2.052, 2.714, 15.825], [7.045, 6.688, 14.768], [8.329, 4.293, 16.376], [7.341, 9.319, 14.415], [0.75, 0.451, 10.701], [8.776, 8.172, 16.216], [9.528, 7.123, 12.86], [10.139, 8.839, 12.711]]}, "run_times": ["melt and quench of 2 cells with the learned potential PET-MAD, 64 runs (162 atoms): 2,363 to 5,085 s each on 4 vCPUs (AMD EPYC, Intel Xeon).", "r²SCAN relaxation, 128 runs (162 atoms): 105 to 721 s each on 16 vCPUs (AMD EPYC, Intel Xeon).", "HSE06 single point, 4 runs (162 atoms): 420 to 1,134 s each on 16 vCPUs (AMD EPYC, Intel Xeon)."]}